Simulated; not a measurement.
{"formula": "ZnSnSb2", "space_group": "I-42d", "property": "formation and cohesive energy", "units": {"formation energy": "eV per atom", "cohesive energy": "eV per atom"}, "notes": ["These energies are for 0 K, without zero-point motion, and without spin–orbit coupling unless their method names it.", "The starting structure is a calculated one from the Materials Project, with 8 atoms in the primitive cell.", "A method without structure_from relaxed the crystal itself. Its time sums all of its runs on this crystal, with any search of magnetic orders. A method with structure_from starts from that ground state, whose runs its time leaves out, and so does one with relaxed_again_from, which then relaxes the crystal by its own method. Runs on elements and free atoms, which many crystals share, are mostly left out too. Machines differ, so like runs' times can differ severalfold. K-points are counted before symmetry."], "calculated": {"the local density approximation": [{"method": "LDA", "program": "dft", "notes": ["Its PAW files were made for PBE, and in tests two programs' LDA formation energies typically differed by 0.01 eV per atom, and by 0.02 in oxides."], "values": {"formation energy": -0.015}, "vCPU_hours": 0.24, "longest_run": "LDA single point (8 atoms, 36 k-points, spin-polarised): 28 s on 4 vCPUs (Intel Xeon)"}], "GGAs": [{"method": "BLYP", "program": "dft", "values": {"formation energy": -0.115}, "vCPU_hours": 0.3, "longest_run": "BLYP single point with band energies (8 atoms, 144 k-points, bands at 90 k-points): 54 s on 4 vCPUs (Intel Xeon)"}, {"method": "PBE", "program": "dft", "values": {"formation energy": -0.063}, "vCPU_hours": 0.25, "longest_run": "PBE relaxation (8 atoms, 147 k-points, 5 steps): 32 s on 4 vCPUs (AMD EPYC)"}, {"method": "PBEsol", "program": "dft", "values": {"formation energy": -0.014}, "vCPU_hours": 0.23, "longest_run": "PBEsol single point (8 atoms, 36 k-points, spin-polarised): 30 s on 4 vCPUs (Intel Xeon)"}, {"method": "revPBE", "program": "dft", "values": {"formation energy": -0.082}, "vCPU_hours": 0.3, "longest_run": "revPBE relaxation (8 atoms, 147 k-points, 7 steps): 87 s on 4 vCPUs (Intel Xeon)"}, {"method": "RPBE", "program": "dft", "values": {"formation energy": -0.091}, "vCPU_hours": 0.32, "longest_run": "RPBE relaxation (8 atoms, 147 k-points, 7 steps): 1.9 min on 4 vCPUs (Intel Xeon)"}], "GGAs with dispersion forces": [{"method": "PBE+D3", "program": "dft", "values": {"formation energy": 0.016}, "vCPU_hours": 0.22, "longest_run": "PBE+D3 relaxation (8 atoms, 147 k-points, 4 steps): 46 s on 4 vCPUs (Intel Xeon)"}, {"method": "revPBE+D3", "program": "dft", "values": {"formation energy": 0.077}, "vCPU_hours": 0.23, "longest_run": "revPBE+D3 relaxation (8 atoms, 147 k-points, 5 steps): 32 s on 4 vCPUs (AMD EPYC)"}], "meta-GGAs": [{"method": "r²SCAN", "program": "dft", "values": {"formation energy": -0.111, "cohesive energy": 2.57}, "vCPU_hours": 0.23, "longest_run": "r²SCAN relaxation (8 atoms, 75 k-points, 4 steps): 44 s on 4 vCPUs (Intel Xeon Platinum 8488C)"}, {"method": "r²SCAN+D3", "program": "dft", "values": {"formation energy": -0.083}, "vCPU_hours": 0.24, "longest_run": "r²SCAN+D3 relaxation (8 atoms, 75 k-points, 4 steps): 70 s on 4 vCPUs (Intel Xeon)"}, {"method": "r²SCAN+D4", "program": "dft", "values": {"formation energy": -0.094}, "vCPU_hours": 0.25, "longest_run": "r²SCAN+D4 relaxation (8 atoms, 75 k-points, 5 steps): 86 s on 4 vCPUs (Intel Xeon)"}, {"method": "r²SCAN+rVV10", "program": "dft", "values": {"formation energy": -0.083, "cohesive energy": 2.77}, "vCPU_hours": 0.36, "longest_run": "r²SCAN+rVV10 relaxation (8 atoms, 75 k-points, 4 steps): 71 s on 4 vCPUs (AMD EPYC)"}, {"method": "r²SCAN+rVV10, corrected for spin–orbit coupling", "program": "dft", "structure_from": "r²SCAN+rVV10", "spin_orbit_shift_from": {"formation energy": "r²SCAN+rVV10+SOC"}, "values": {"formation energy": -0.082}, "vCPU_hours": 0.11, "longest_run": "r²SCAN+rVV10+SOC single point with band energies (8 atoms, 75 k-points, bands at 8 k-points): 24 s on 16 vCPUs (AMD EPYC)"}, {"method": "r²SCAN, corrected for spin–orbit coupling", "program": "dft", "structure_from": "r²SCAN", "spin_orbit_shift_from": {"formation energy": "r²SCAN+SOC"}, "values": {"formation energy": -0.111}, "vCPU_hours": 0.076, "longest_run": "r²SCAN+SOC single point with band energies (8 atoms, 75 k-points, bands at 8 k-points): 17 s on 16 vCPUs (AMD EPYC 9R45)"}], "hybrid functionals": [{"method": "HSE06", "program": "dft", "values": {"formation energy": -0.123}, "vCPU_hours": 1.7, "longest_run": "HSE06 relaxation (8 atoms, 32 k-points, 4 steps): 1.7 min on 16 vCPUs (AMD EPYC)"}, {"method": "HSE06+D3", "program": "dft", "values": {"formation energy": -0.046}, "vCPU_hours": 1.3, "longest_run": "HSE06+D3 relaxation (8 atoms, 32 k-points, 5 steps): 2.4 min on 16 vCPUs (AMD EPYC)"}, {"method": "HSEsol", "program": "dft", "values": {"formation energy": -0.098}, "vCPU_hours": 1.7, "longest_run": "HSEsol single point with band energies (8 atoms, 75 k-points, bands at 3 k-points): 2.9 min on 16 vCPUs (Intel Xeon)"}, {"method": "PBE0", "program": "dft", "values": {"formation energy": -0.134}, "vCPU_hours": 1.7, "longest_run": "PBE0 relaxation (8 atoms, 32 k-points, 4 steps): 2.5 min on 16 vCPUs (AMD EPYC)"}, {"method": "r²SCAN0", "program": "dft", "values": {"formation energy": -0.173}, "vCPU_hours": 1.4, "longest_run": "r²SCAN0 relaxation (8 atoms, 32 k-points, 5 steps): 2.9 min on 16 vCPUs (AMD EPYC)"}, {"method": "r²SCANh", "program": "dft", "values": {"formation energy": -0.135}, "vCPU_hours": 1.1, "longest_run": "r²SCANh relaxation (8 atoms, 32 k-points, 4 steps): 90 s on 16 vCPUs (AMD EPYC)"}, {"method": "HSE06, corrected for spin–orbit coupling", "program": "dft", "structure_from": "HSE06", "spin_orbit_shift_from": {"formation energy": "r²SCAN+SOC"}, "values": {"formation energy": -0.122}, "vCPU_hours": 12, "longest_run": "HSE06+SOC single point with band energies (8 atoms, 75 k-points, bands at 3 k-points): 7.6 min on 32 vCPUs (Intel Xeon)"}]}, "without_a_value": [{"methods": ["B3LYP"], "why": "It ran, and gave no value of this that we count. Its report says: Elemental Sb couldn't be calculated in B3LYP, so there is no formation energy."}]}